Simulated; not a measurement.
{"formula": "HgO", "space_group": "Pnma", "property": "band gap", "method": {"name": "HSE06, without phonons or spin–orbit coupling, but for the values that name the coupling", "program": "dft", "known_error": "In our tests on 150 semiconductors to which it gave 1 to 4 eV, HSE06 missed the measured gap by 0.3 eV on average, and was up to about 1 eV too narrow in ionic ones."}, "notes": ["HSE06's band edges were sought on its k-mesh, at points where the ground state's bands lie at or near their edges, and where its own levels pointed to a narrower gap. So a place that symmetry doesn't fix is usually taken from those bands, and is only rough.", "The change that spin–orbit coupling makes to the gap is from HSE06 made self-consistent with it.", "Coordinates of k are in the reciprocal axes of the conventional cell."], "structure": {"cell": {"a": 6.642, "b": 5.483, "c": 3.519}, "sites": [["Hg", "4c", 0.1143, 0.25, 0.2491], ["O", "4c", 0.3634, 0.25, 0.5858]], "relaxed_in": "r²SCAN+rVV10", "starting_structure": "a measured one from the Crystallography Open Database"}, "values": {"band_gap_eV": 2.39, "gap_type": "indirect", "valence_top_at": "near k = (0, 0.5, 0.19)", "conduction_bottom_at": "Γ", "least_direct_gap_eV": 2.86, "least_direct_gap_at": "near k = (0, 0.34, 0.09)", "band_gap_with_spin_orbit_eV": 2.37, "least_direct_gap_with_spin_orbit_eV": 2.84}, "measured": ["The measured band gap is 2.2 eV, at an unstated temperature, taken here to be of the form with space group Pnma (quoted by Wikipedia).", "A measured gap includes the effects of vibrations and of spin–orbit coupling, which usually narrow it, and an optical one is lower again by the exciton's binding. Where the gap is indirect, a value that isn't said to be direct or indirect may be the lowest direct gap.", "Measured: band gap 2.19 eV (photoconductivity).", "Measured: band gap 2.15 eV (300 K)."], "ground_state": {"method": "r²SCAN+rVV10", "program": "dft", "energy_above_hull_meV_per_atom": 0, "band_gap_eV": 1.5, "band_gap_with_spin_orbit_eV": 1.47, "magnetic_order": "none"}, "run_times": {"this_property": ["HSE06 single point with band energies, 2 runs (8 atoms, bands at 3 k-points): 23 s (45 k-points) and 36 s (128 k-points) on 16 vCPUs (AMD EPYC).", "HSE06+SOC single point with band energies (8 atoms, 45 k-points, bands at 3 k-points): 90 s on 16 vCPUs (AMD EPYC).", "Together these used 40 vCPU-minutes."]}}